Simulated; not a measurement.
{"formula": "BiAsO3", "space_group": "P2_1/c", "property": "band gap", "method": {"name": "HSE06, without phonons or spin–orbit coupling, but for the values that name the coupling", "program": "dft", "known_error": "In our tests on 56 compounds of Tl, Pb or Bi, HSE06 without spin–orbit coupling missed the measured gap by 0.5 eV on average, and was usually too wide."}, "notes": ["HSE06's band edges were sought on its k-mesh, at points where the ground state's bands lie at or near their edges, and where its own levels pointed to a narrower gap. So a place that symmetry doesn't fix is usually taken from those bands, and is only rough.", "The change that spin–orbit coupling makes to the gap is from HSE06 made self-consistent with it.", "In our tests on 16 gaps under 4 eV, HSE06 with the coupling was 0.2 eV narrower than measured on average, and it can be 1 eV narrower in an ionic crystal.", "Coordinates of k are in the reciprocal axes of the conventional cell."], "values": {"band_gap_eV": 3.59, "gap_type": "indirect", "valence_top_at": "zone-boundary point k = (0.5, 0, 0)", "conduction_bottom_at": "near k = (0.4, 0, −0.33)", "least_direct_gap_eV": 4.07, "least_direct_gap_at": "near k = (0.4, 0, −0.33)", "band_gap_with_spin_orbit_eV": 3.2, "least_direct_gap_with_spin_orbit_eV": 3.57}, "structure": {"cell": {"a": 4.479, "b": 12.333, "c": 6.717, "beta": 126.4}, "sites": [["Bi", "4e", 0.195, 0.1465, 0.1725], ["As", "4e", 0.2698, 0.0793, 0.727], ["O", "4e", 0.0474, 0.5736, 0.6963], ["O", "4e", 0.0908, 0.1907, 0.5185], ["O", "4e", 0.3999, 0.6504, 0.494]], "relaxed_in": "r²SCAN+rVV10", "starting_structure": "a calculated one from the Alexandria database"}, "ground_state": {"method": "r²SCAN+rVV10", "program": "dft", "energy_above_hull_meV_per_atom": 0, "band_gap_eV": 2.96, "band_gap_with_spin_orbit_eV": 2.58, "magnetic_order": "none"}, "run_times": {"this_property": ["HSE06 single point with band energies, 3 runs (20 atoms): from 20 s (12 k-points, bands at 3 k-points) to 41 s (30 k-points, bands at 6 k-points) on 16 vCPUs (AMD EPYC), summing to 94 s.", "HSE06+SOC single point with band energies (20 atoms, 12 k-points, bands at 3 k-points): 1.7 min on 32 vCPUs (AMD EPYC).", "Together these used 78 vCPU-minutes."]}}